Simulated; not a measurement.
{"formula": "Cu2ZnSnS4", "space_group": "I-42m", "property": "point defect", "of": {"defect": "Sb on Sn's site"}, "method": {"name": "HSE06 supercell at one k-point, with the atoms held where r²SCAN left them after a search in PBEsol, and corrected for its size", "program": "VASP 6.6.1, with our DFT code for the band gap and the permittivities, our DFT code for the step to the valence-band top, and pydefect 0.10.1 for the correction", "known_error": "Twenty donors' levels were 0.13 eV from measured ones on average, but the eight deeper than 0.1 eV were 0.3 off and the worst 1.2. Any check of this hybrid's levels against measurement, here or in the notes, used r²SCAN's step from the supercell's highest filled level to the valence-band top. None was repeated with the hybrid's own step, which is used here. That step is calculated in our DFT code, and is taken to be the same in VASP."}, "notes": ["Charges from +1 to −1 were calculated, in a supercell of 48 atoms whose images lie 10.1 Å apart. There, at one mean-value k-point, away from Γ, VASP relaxed eight defect structures with PBEsol, and then, with r²SCAN, the best at each charge that the defect held. A relaxation stops, often at its first step in the second functional, once it is predicted to gain under 4 meV more in the first or 8 meV in the second, and that gain is counted. One that runs out of steps may have up to 50 meV left. The size correction (after Kumagai and Oba) uses a static permittivity of 10.5 to 11.2 by axis, from our DFT code's perturbation theory with r²SCAN. That functional gives this crystal a direct gap of only 0.33 eV, so the permittivity is a rough one, from a coarse k-mesh that avoids the points of high symmetry.", "Only the nearest neighbours are listed, so longer bonds may be left out.", "The remaining notes are on the crystal's structure and ground state.", "r²SCAN puts Cu's and Ag's filled d levels too high, so such a compound's gap is typically 0.6 to 1.1 eV too narrow, and can close."], "caution": "Some of these results are doubtful; see the notes after them.", "values": {"host_band_gap_eV": 1.16, "stable_charges": [1, 0, -1], "transition_levels": [{"charges": "+1/0", "above_valence_band_eV": 0.57, "below_conduction_band_eV": 0.59}, {"charges": "0/-1", "above_valence_band_eV": 1.11, "below_conduction_band_eV": 0.05}]}, "structure": {"cell": {"a": 5.404, "c": 10.855}, "sites": [["Cu", "4d", 0, 0.5, 0.25], ["Zn", "2a", 0, 0, 0], ["Sn", "2b", 0, 0, 0.5], ["S", "8i", 0.2424, 0.2424, 0.1328]], "relaxed_in": "r²SCAN", "starting_structure": "a calculated one from the Materials Project"}, "ground_state": {"method": "r²SCAN", "program": "our DFT code", "energy_above_hull_meV_per_atom": 5, "magnetic_order": "none"}, "notes_on_the_results": {"notes": ["VASP then ran HSE06 on three of the defect's structures and on the perfect cell, with the atoms held. Those are the states that were stable in r²SCAN or might become so, and the hybrid hasn't tested any other charge. The valence-band top is the perfect cell's highest level, moved by HSE06's own step from its k-point to the true top, and the gap of 1.2 eV is HSE06's by our DFT code. These values leave out spin–orbit coupling, which hardly changes the ground state's gap. The step from the perfect cell's highest filled level to the valence-band top is 0.37 eV, by two HSE06 runs in our DFT code on r²SCAN's structures: the perfect supercell at its one k-point, and the crystal's own cell on a k-mesh. Having only one k-point shifts that level, usually downwards through the exact exchange, and counting the step from it cancels that error.", "As the Fermi level rises through the gap, the defect's charge goes from +1 to 0, then −1. (+1/0) lies 0.57 eV above the valence-band top and 0.59 eV below the conduction-band bottom. (0/−1) lies 1.11 eV above the valence-band top and 0.05 eV below the conduction-band bottom.", "Counting from the valence-band top, the study from r²SCAN's energies, in the same gap, has (+1/0) at 0.61 eV; (0/−1) at 1.13 eV.", "At a charge of +1, it has 4 S at 2.45 Å, where Sn had 4 S at 2.44 Å. At a charge of 0, with one unpaired electron and 77% of the atoms' spin on four S and one Sb, it has 4 S at 2.53 Å, where Sn had 4 S at 2.44 Å. At a charge of −1, it has 4 S at 2.62 to 2.65 Å, where Sn had 4 S at 2.44 Å.", "Not every starting structure settled in the search for a distortion that traps an electron at a charge of +1, so a lower state at a charge of 0 may have been missed.", "The level (0/−1) lies so near the conduction-band bottom that the charge −1 may not be stable.", "Another form of this crystal is 3 meV per atom lower, so this one may be unstable to a distortion that this supercell can't hold."]}, "run_times": {"this_property": ["Our DFT code, HSE06 single point with band energies (8 atoms, 5×5×5 k-mesh, bands at 1 k-point): 46 s on 16 vCPUs (AMD EPYC).", "Our DFT code, r²SCAN single point with band energies (8 atoms, 147 k-points, bands at 4 k-points): 7 s on 4 vCPUs (AMD EPYC).", "Our DFT code, r²SCAN DFPT permittivity and Born charges with their ground state (8 atoms, 75 k-points): 5.6 min on 4 vCPUs (AMD EPYC).", "Our DFT code, r²SCAN DFPT Γ-point phonons with their ground state (8 atoms, 75 k-points): 5.6 min on 16 vCPUs (AMD EPYC).", "pydefect, finite-size charge corrections, 12 runs: 2 to 3 s each on 4 vCPUs, summing to 25 s.", "Our DFT code, HSE06 single point of the perfect supercell for the step to the valence-band top (48 atoms, 1 k-point): 19 s on 16 vCPUs (Intel Xeon).", "Our DFT code, HSE06 single point with band edges for the step to the valence-band top (8 atoms, 125 k-points): 22 s on 16 vCPUs (Intel Xeon).", "Its runs, timed or not, include those on the perfect crystal, and the semilocal search for the defect's structures."]}}